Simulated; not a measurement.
{"formula": "CsNa(NO3)2", "space_group": "C2/c", "property": "Bader charges", "method": {"name": "r²SCAN, with Bader's analysis of the density", "program": "our DFT code", "known_error": "In our tests on over 100 crystals, our DFT code's and VASP's mean charges of an element differed by 0.01 e in the median, and by about 0.3 e at most, in perchlorates, where our DFT code's match a calculation with all the electrons."}, "notes": ["A Bader charge is not an oxidation state: in a salt it's usually smaller, and in an alloy it also counts how the atoms share the space.", "Our own script averages the atoms' charges, and gives any maximum of the density on a bond between two like atoms of a non-metal or metalloid to those atoms.", "The remaining notes are on the crystal's structure and ground state.", "The gap in r²SCAN is typically 20 to 30% too narrow, by our tests."], "structure": {"cell": {"a": 9.213, "b": 10.303, "c": 7.381, "beta": 114.36}, "sites": [["Cs", "4e", 0, 0.1003, 0.25], ["Na", "4e", 0, 0.6456, 0.25], ["N", "8f", 0.209, 0.3901, 0.2357], ["O", "8f", 0.0831, 0.354, 0.0973], ["O", "8f", 0.1676, 0.1791, 0.7087], ["O", "8f", 0.2148, 0.4958, 0.3233]], "relaxed_in": "r²SCAN", "starting_structure": "a calculated one from the Alexandria database"}, "values": {"mean_charges_e": {"Cs": 0.92, "Na": 0.91, "N": 0.89, "O": -0.6}, "mean_basin_volumes_Å3": {"Cs": 34.9, "Na": 8.8, "N": 5.9, "O": 16.9}}, "ground_state": {"method": "r²SCAN", "program": "our DFT code", "energy_above_hull_meV_per_atom": 24, "magnetic_order": "none"}, "run_times": {"this_property": ["Our DFT code, r²SCAN single point with Bader charges (20 atoms, 128 k-points): 13 s on 16 vCPUs (Intel Xeon)."]}}